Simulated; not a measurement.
{"formula": "MgTiO3", "space_group": "R-3", "property": "the optical frequencies, with the atoms that move in each", "method": {"name": "lattice dynamics at Γ, starting from the crystal as relaxed in PBE0", "program": "our DFT code", "run_in": "PBE0", "as_run": ["Our DFT code calculated the vibrations at Γ by perturbation theory in PBE0, for the relaxed crystal. The force constants come from a coarser k-mesh than usual, and are corrected by the change that r²SCAN shows between the two."], "in_general": "The harmonic frequencies at the zone centre of the primitive cell are calculated in the ground state's own method and magnetic order, for a metal or an insulator. They leave out the longitudinal shift, anharmonicity and the rest of the zone, so they can't show that a crystal is stable. Against 15 or more crystals' measurements, r²SCAN's and HSE06's highest frequency was typically 2 or 3% off, more if soft. Our DFT code gives the force constants, or VASP the forces on displaced atoms, from which our own scripts take them. The scripts impose the crystal's symmetry and the acoustic sum rule, and find the modes."}, "notes": ["Our DFT code calculated the vibrations at Γ by perturbation theory in PBE0, for the relaxed crystal. The force constants come from a coarser k-mesh than usual, and are corrected by the change that r²SCAN shows between the two."], "values": {"lowest_optical_vibration_at_Γ_in_cm⁻¹": 225, "highest_vibration_at_Γ_without_the_longitudinal_shift_in_cm⁻¹": 729}, "structure": {"cell": {"a": 5.043, "c": 13.87}, "sites": [["Mg", "6c", 0, 0, 0.1448], ["Ti", "6c", 0, 0, 0.3555], ["O", "18f", 0.0172, 0.3726, 0.9205]], "relaxed_in": "PBE0", "starting_structure": "a measured one from the Crystallography Open Database"}, "notes_on_the_results": {"notes": ["Optical vibrations at Γ in cm⁻¹, each with the element that has the largest share of its kinetic energy: 225 (74% Ti), 272 (×2, 40% O), 285 (×2, 84% O), 305 (53% O), 306 (73% Mg), 322 (×2, 52% Mg), 327 (×2, 39% Ti), 354 (×2, 46% Mg), 400 (98% O), 411 (57% O), 449 (×2, 93% O), 492 (×2, 63% O), 498 (99% O), 515 (57% O), 550 (×2, 87% O), 648 (×2, 85% O), 729 (99% O), 729 (93% O). In a polar crystal these are the transverse frequencies.", "Each element's frequency in cm⁻¹, if one of its atoms moved in every primitive cell, all in step, with the other atoms held, as a root mean square over sites and directions: Mg 317, Ti 360 and O 476. The root mean square of all the frequencies at Γ, with the three acoustic ones as zero, is 427 cm⁻¹."]}, "run_times": {"this_calculation": ["Our DFT code, PBE0 DFPT Γ-point phonons with their ground state (10 atoms, 4×4×4 k-mesh): 5.7 min on 16 vCPUs (Intel Xeon).", "Our DFT code, r²SCAN DFPT Γ-point phonons with their ground state, 2 runs (10 atoms): 85 s (98 k-points) and 96 s (4×4×4 k-mesh) on 16 vCPUs (Intel Xeon).", "Together these used 2.3 vCPU-hours."]}}